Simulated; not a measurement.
{"material": "amorphous Hf₀.₅Sc₀.₅O₁.₅N₀.₁₇ on GaN", "family": "amorphous insulators on GaN and silicon carbide", "design": {"channel": "GaN", "host": "Sc", "guest": "Hf", "share": 0.5, "nitrogen": 0.1}, "what": "one cell of amorphous Hf₀.₅Sc₀.₅O₁.₅N₀.₁₇", "formula": "Hf19Sc19N7O56", "method": "Quenched from the melt with the learned potential PET-MAD, which also gave the vibrations, and relaxed with its cell in r²SCAN (our DFT code). The gap with vibrations is from one snapshot, so its difference from the gap at rest is noisy. A gap is at Γ. It passes over one filled level for every 20 anions, and up to as many empty ones that are spread over fewer than ten atoms. The optical permittivity is from r²SCAN in VASP.", "check_against_measurements": {"summary": "Barriers for holes were compared with 18 photoemission values from three groups, mostly of simple oxides on GaN. A change of insulator within one group's values was 0.63 eV off, against 1.03 eV for predicting no change, but among the metal oxides alone it was hardly better than predicting no change. Barriers for electrons failed the same check (1.6 eV off, no better than no change), and oxynitrides, the interface's own dipole and the other properties are unchecked.", "properties": {"barrier for holes": {"bar": "missed, with an error in a change of 0.63 eV, where 0.5 was allowed and predicting no change gives 1.03", "least_change_taken_as_resolved": "0.65 eV"}}, "failed": {"barrier for electrons": "an error in a change of 1.63 eV, against a bar of 0.50 and 1.60 for predicting no change"}}, "known_limit": "Against 12 measured cases on GaN and SiC, ten of this method's conduction edges were within about 0.8 eV, as often high as low. MgO's was about 3 eV too low, and that of an oxide of Al and Ti 1.5 eV too high. So a change in the barrier for electrons between insulators was no better than predicting none.", "caveats": ["By our own rule, a cell is partly crystallised if its cations' strongest Bragg peak is over half a perfect crystal's. Glassy ones have 0.15 to 0.4 of it, and some lie between.", "The hybrid's gaps of these glasses can miss those of real films by about 2 eV either way. Silica's is 9.9 eV against a measured 8.9 (Afanas'ev and Stesmans, 2000), and MgO's barriers on GaN are 2.3 eV for holes and 0.1 for electrons, against a measured 1.2 and 2.8 (Supardan and colleagues, 2019)."], "quench_ps": 13.8, "partly_crystallised": false, "density_g_cm3": 6.362, "optical_permittivity_zz": 4.194, "gap_ev": {"r2scan": 3.693, "hse06": 4.682, "dielectric_dependent_pbe0": 5.332, "dielectric_dependent_pbe0_with_vibrations": 4.775}, "cations": {"Hf": {"anions_around": 5.789, "median_bond_angstrom": 2.073}, "Sc": {"anions_around": 5.895, "median_bond_angstrom": 2.131}}, "largest_force_left_ev_angstrom": 0.019, "structure_from_learned_potential": {"lattice_angstrom": [[11.097, 0.0, 0.0], [0.0, 11.097, 0.0], [0.0, 0.0, 11.097]], "sites_fractional": [["Hf", 0.9638, 0.8737, 0.5325], ["Hf", 0.6898, 0.6372, 0.6177], ["O", 0.3858, 0.268, 0.4878], ["Sc", 0.7745, 0.6938, 0.3545], ["Sc", 0.983, 0.2537, 0.1871], ["O", 0.5118, 0.9899, 0.4496], ["O", 0.1115, 0.2943, 0.3903], ["Sc", 0.4629, 0.4265, 0.412], ["O", 0.7701, 0.5518, 0.4751], ["O", 0.4038, 0.7139, 0.1063], ["Hf", 0.5487, 0.9752, 0.2678], ["N", 0.2753, 0.4848, 0.4324], ["O", 0.0463, 0.8728, 0.6865], ["Sc", 0.1616, 0.1538, 0.9942], ["Sc", 0.3937, 0.8495, 0.669], ["Hf", 0.2046, 0.725, 0.1428], ["Sc", 0.7464, 0.4569, 0.1001], ["O", 0.3652, 0.9508, 0.2326], ["O", 0.2498, 0.8758, 0.7611], ["O", 0.6198, 0.7818, 0.3027], ["Hf", 0.7481, 0.1248, 0.7122], ["O", 0.3139, 0.8331, 0.4994], ["O", 0.0412, 0.6895, 0.0761], ["O", 0.8456, 0.6186, 0.7147], ["O", 0.2257, 0.5416, 0.1134], ["Sc", 0.0449, 0.275, 0.7634], ["O", 0.9119, 0.1578, 0.7921], ["N", 0.8623, 0.0247, 0.5666], ["Hf", 0.6982, 0.9643, 0.5006], ["O", 0.3677, 0.5466, 0.8873], ["Sc", 0.3971, 0.0968, 0.8323], ["Sc", 0.865, 0.7399, 0.0247], ["N", 0.0868, 0.9789, 0.4439], ["Sc", 0.9127, 0.0183, 0.9335], ["Sc", 0.285, 0.3846, 0.8398], ["O", 0.7011, 0.3681, 0.9466], ["O", 0.5589, 0.7416, 0.7071], ["O", 0.9363, 0.4081, 0.716], ["N", 0.4258, 0.3251, 0.9731], ["Sc", 0.9876, 0.1534, 0.4679], ["Sc", 0.4522, 0.5688, 0.7192], ["O", 0.5481, 0.1699, 0.7674], ["O", 0.739, 0.017, 0.8678], ["O", 0.7196, 0.0193, 0.3239], ["Hf", 0.1062, 0.8165, 0.8561], ["O", 0.5371, 0.1502, 0.2196], ["O", 0.6283, 0.5171, 0.7671], ["O", 0.6202, 0.344, 0.3847], ["O", 0.6877, 0.7491, 0.9635], ["O", 0.563, 0.9014, 0.1001], ["Hf", 0.5639, 0.3396, 0.8307], ["O", 0.3217, 0.6669, 0.6537], ["Hf", 0.96, 0.9465, 0.2452], ["Sc", 0.1643, 0.0257, 0.6965], ["O", 0.2313, 0.8248, 0.9949], ["O", 0.7189, 0.3136, 0.7086], ["Hf", 0.3938, 0.9025, 0.0332], ["O", 0.1264, 0.8962, 0.2026], ["N", 0.4632, 0.9213, 0.8654], ["Hf", 0.6309, 0.8722, 0.8355], ["O", 0.7572, 0.7887, 0.5293], ["O", 0.803, 0.306, 0.1834], ["O", 0.4196, 0.3844, 0.7198], ["O", 0.6327, 0.9653, 0.6712], ["O", 0.0964, 0.0084, 0.8807], ["O", 0.2318, 0.195, 0.8185], ["O", 0.8704, 0.9106, 0.0988], ["Hf", 0.2201, 0.3327, 0.5269], ["Sc", 0.7958, 0.4618, 0.82], ["Hf", 0.6047, 0.714, 0.1297], ["Sc", 0.7313, 0.3687, 0.5234], ["O", 0.109, 0.3653, 0.9214], ["O", 0.6612, 0.1566, 0.5408], ["O", 0.1073, 0.191, 0.6103], ["O", 0.9117, 0.813, 0.3551], ["N", 0.2085, 0.2404, 0.155], ["O", 0.0888, 0.6261, 0.8422], ["O", 0.9887, 0.1423, 0.0486], ["O", 0.2207, 0.7285, 0.3235], ["O", 0.353, 0.0469, 0.6568], ["Hf", 0.2402, 0.6547, 0.4952], ["Hf", 0.4121, 0.5085, 0.0609], ["Hf", 0.0542, 0.5111, 0.018], ["Sc", 0.4834, 0.1333, 0.5621], ["O", 0.1638, 0.4269, 0.6786], ["O", 0.8775, 0.5321, 0.9762], ["O", 0.3933, 0.3944, 0.2234], ["O", 0.929, 0.835, 0.8884], ["N", 0.5796, 0.5344, 0.1104], ["O", 0.028, 0.4314, 0.1741], ["Hf", 0.023, 0.5643, 0.69], ["Hf", 0.2369, 0.9116, 0.3577], ["O", 0.5395, 0.5402, 0.5438], ["Hf", 0.3919, 0.2294, 0.1312], ["O", 0.3415, 0.0788, 0.0138], ["Sc", 0.2015, 0.3994, 0.2547], ["Sc", 0.7252, 0.2102, 0.3123], ["O", 0.9361, 0.1173, 0.2928], ["O", 0.7812, 0.6503, 0.1764], ["O", 0.8504, 0.2736, 0.445], ["O", 0.0665, 0.6621, 0.544]]}, "structure_after_r2scan": {"lattice_angstrom": [[11.184, 0.062, -0.123], [0.062, 10.904, -0.04], [-0.123, -0.04, 11.217]], "sites_fractional": [["Hf", 0.9672, 0.8697, 0.5336], ["Hf", 0.6872, 0.6361, 0.6148], ["O", 0.3786, 0.2643, 0.4868], ["Sc", 0.7715, 0.6881, 0.355], ["Sc", 0.9822, 0.2554, 0.1952], ["O", 0.5098, 0.9907, 0.4524], ["O", 0.1061, 0.2911, 0.3824], ["Sc", 0.4571, 0.4221, 0.4115], ["O", 0.7638, 0.5468, 0.4753], ["O", 0.4063, 0.7113, 0.1055], ["Hf", 0.5455, 0.9703, 0.272], ["N", 0.27, 0.4838, 0.4295], ["O", 0.0495, 0.8763, 0.6886], ["Sc", 0.1611, 0.1623, 0.9948], ["Sc", 0.3916, 0.8496, 0.6704], ["Hf", 0.2073, 0.7277, 0.1429], ["Sc", 0.7527, 0.4588, 0.0957], ["O", 0.363, 0.9491, 0.233], ["O", 0.252, 0.875, 0.7667], ["O", 0.6172, 0.7777, 0.2996], ["Hf", 0.7504, 0.1256, 0.7178], ["O", 0.307, 0.8392, 0.5031], ["O", 0.045, 0.6925, 0.0726], ["O", 0.8434, 0.6203, 0.7113], ["O", 0.2266, 0.5419, 0.109], ["Sc", 0.0467, 0.2741, 0.7603], ["O", 0.9146, 0.1591, 0.7945], ["N", 0.8632, 0.0236, 0.5672], ["Hf", 0.6984, 0.9667, 0.504], ["O", 0.3689, 0.5479, 0.8848], ["Sc", 0.4027, 0.1035, 0.8372], ["Sc", 0.8673, 0.7418, 0.0242], ["N", 0.0787, 0.9733, 0.4367], ["Sc", 0.9151, 0.0228, 0.9389], ["Sc", 0.2864, 0.3865, 0.8346], ["O", 0.7112, 0.3634, 0.9444], ["O", 0.5566, 0.7423, 0.7042], ["O", 0.9377, 0.4088, 0.7177], ["N", 0.4269, 0.3215, 0.9694], ["Sc", 0.9803, 0.151, 0.468], ["Sc", 0.4535, 0.5675, 0.7179], ["O", 0.5542, 0.1704, 0.7732], ["O", 0.7418, 0.0194, 0.8716], ["O", 0.7147, 0.0174, 0.3293], ["Hf", 0.1066, 0.8194, 0.8587], ["O", 0.539, 0.1477, 0.2185], ["O", 0.6278, 0.5195, 0.7721], ["O", 0.612, 0.337, 0.3827], ["O", 0.6902, 0.7519, 0.9638], ["O", 0.5608, 0.9027, 0.1035], ["Hf", 0.5672, 0.3422, 0.8362], ["O", 0.3224, 0.6653, 0.6486], ["Hf", 0.9598, 0.9411, 0.2526], ["Sc", 0.1703, 0.0294, 0.7063], ["O", 0.2325, 0.8258, 0.9962], ["O", 0.7209, 0.316, 0.7106], ["Hf", 0.3953, 0.9022, 0.0302], ["O", 0.1245, 0.8962, 0.2044], ["N", 0.4675, 0.9227, 0.8672], ["Hf", 0.6334, 0.874, 0.8343], ["O", 0.7488, 0.7859, 0.5258], ["O", 0.8044, 0.3099, 0.1865], ["O", 0.4209, 0.3812, 0.7208], ["O", 0.6377, 0.9656, 0.6732], ["O", 0.0968, 0.0111, 0.8859], ["O", 0.2318, 0.1922, 0.8156], ["O", 0.8743, 0.9123, 0.1011], ["Hf", 0.2134, 0.3309, 0.5205], ["Sc", 0.7973, 0.4622, 0.8184], ["Hf", 0.6082, 0.7138, 0.1253], ["Sc", 0.7201, 0.3605, 0.5243], ["O", 0.1142, 0.3628, 0.9191], ["O", 0.6581, 0.1601, 0.5491], ["O", 0.1048, 0.1888, 0.6069], ["O", 0.9078, 0.8059, 0.3581], ["N", 0.2164, 0.241, 0.1555], ["O", 0.0891, 0.6251, 0.8398], ["O", 0.9923, 0.1511, 0.0515], ["O", 0.2258, 0.7291, 0.3234], ["O", 0.3565, 0.0479, 0.6629], ["Hf", 0.2349, 0.6573, 0.494], ["Hf", 0.4135, 0.511, 0.0585], ["Hf", 0.0569, 0.5114, 0.0151], ["Sc", 0.4822, 0.1336, 0.5667], ["O", 0.1618, 0.4274, 0.6731], ["O", 0.8806, 0.5348, 0.9739], ["O", 0.396, 0.3989, 0.2204], ["O", 0.9304, 0.837, 0.8897], ["N", 0.5836, 0.5323, 0.0977], ["O", 0.0306, 0.4327, 0.1691], ["Hf", 0.0213, 0.5657, 0.6885], ["Hf", 0.2362, 0.9157, 0.3574], ["O", 0.5394, 0.5304, 0.5464], ["Hf", 0.3968, 0.2295, 0.1301], ["O", 0.343, 0.0801, 0.0135], ["Sc", 0.2035, 0.4022, 0.2502], ["Sc", 0.7222, 0.2093, 0.3054], ["O", 0.9271, 0.1152, 0.2923], ["O", 0.7812, 0.6492, 0.1747], ["O", 0.8429, 0.2717, 0.4448], ["O", 0.0629, 0.6656, 0.5436]]}, "run_times": ["r²SCAN and HSE06 on the channel's crystal in our DFT code (4 atoms): 11 s on 16 vCPUs (Intel Xeon).", "melt, quench and vibrations of the glass with PET-MAD, 6 runs (101 atoms): 1,598 to 2,360 s each on 4 vCPUs (AMD EPYC).", "r²SCAN relaxation of the glass in our DFT code, 6 runs (101 atoms): 128 to 354 s each on 16 vCPUs (AMD EPYC, Intel Xeon).", "levels of the glass in our DFT code, once with HSE06 and twice with dielectric-dependent PBE0, 6 runs (101 atoms): 364 to 923 s each on 16 vCPUs (AMD EPYC, Intel Xeon).", "melt and quench of the insulator on the channel with PET-MAD, 10 runs (283 atoms): 677 to 1,950 s each on 16 vCPUs (AMD EPYC, Intel Xeon).", "r²SCAN relaxation of the stack in our DFT code, 10 runs (373 atoms): 375 to 1,369 s each on 16 vCPUs (AMD EPYC, Intel Xeon)."]}